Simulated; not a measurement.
{"formula": "La6AgAl", "space_group": "I4/mmm", "property": "orbital make-up of the electronic states", "method": {"name": "r²SCAN, with Löwdin's projections of the states", "program": "our DFT code", "known_error": "In our tests on 61 crystals, our DFT code and VASP agreed within 0.05 eV on a centre and 1 point on a share nine times in ten, but another choice of orbitals often changes a share by 10 to 60% of itself, and typically moves a centre by 0.1 eV, or by 0.3 for an early metal's d and 0.7 for a metal's p."}, "notes": ["Our DFT code projects the states on free atoms' orbitals, made orthogonal by Löwdin's method, and our own script averages over energy, so counts and shares are approximate.", "A shell's centre is the mean energy of the middle 80% of its filled states, over all its element's atoms, and its marks are the means around their 10% and 90% points. Its count includes its share of the bonds, so a formally empty shell has one too.", "Energies are from the Fermi level, and states are counted down to −12 eV, or −17 for La 5d and Al 3p. A shell may have gaps between its marks, so its centre is a mean and needn't be a level. Weight in a distant band can pull a mark far out, and the centre too.", "Densities of states are of both spins, and are converged to about 5%, except beside narrow peaks and in dips. Those at the Fermi level are averaged over about 0.1 eV, so beside a steep edge they take in its tail.", "The rest of the states lies in shells that aren't named, such as most elements' outer s, or in no orbital, as between the atoms. Most metals' empty p shells aren't projected on, so their neighbours' counts and shares take in part of that weight.", "The d shell of La is wide enough to take in part of the neighbours' states, so its weight in the filled states and at the Fermi level can be too high.", "The f shell of La is empty in the free atom, so its count is mixed in from other states, and its weight in the filled states and at the Fermi level depends much on the projection."], "values": {"filled_shells": {"La 5d": {"electrons_per_atom": 2.3, "centre_eV": -1.09, "lower_mark_eV": -3.2, "upper_mark_eV": -0.3}, "La 4f": {"electrons_per_atom": 0.1, "centre_eV": -0.76, "lower_mark_eV": -2.6, "upper_mark_eV": -0.1}, "Ag 4d": {"electrons_per_atom": 9.7, "centre_eV": -4.84, "lower_mark_eV": -5.0, "upper_mark_eV": -4.7}, "Al 3p": {"electrons_per_atom": 2.0, "centre_eV": -1.44, "lower_mark_eV": -2.6, "upper_mark_eV": -0.5}}, "states_at_the_fermi_level_per_eV_per_atom": 0.9, "mean_states_per_eV_per_atom_in_ranges_from_the_fermi_level": {"−1.5 to 0 eV": 1.15, "−0.3 to 0 eV": 0.85, "0 to 0.3 eV": 0.83, "0 to 1.5 eV": 1.44}, "shares_at_the_fermi_level_percent": {"La 5d": 73, "La 4f": 9, "Al 3p": 6, "Ag 4d": 1, "the rest": 11}, "states_at_the_fermi_level_per_eV_per_atom_of_its_element": {"La 5d": 0.88, "La 4f": 0.1, "Ag 4d": 0.079, "Al 3p": 0.44}}, "structure": {"cell": {"a": 5.629, "c": 15.981}, "sites": [["La", "4e", 0, 0, 0.2795], ["La", "8g", 0, 0.5, 0.1082], ["Ag", "2a", 0, 0, 0], ["Al", "2b", 0, 0, 0.5]], "relaxed_in": "r²SCAN", "starting_structure": "a calculated one from the Alexandria database"}, "ground_state": {"method": "r²SCAN", "program": "our DFT code", "energy_above_hull_meV_per_atom": 40, "magnetic_order": "none"}, "notes_on_the_results": {"notes": ["Within 1.5 eV of the Fermi level the density of states, per eV and atom and averaged over about 0.1 eV, is highest (2.32) at the upper end of that range. Within 1.5 eV of the Fermi level it is lowest (0.79) at +0.15 eV."]}, "run_times": {"this_property": ["Our DFT code, r²SCAN single point with density of states (8 atoms, 7×7×7 k-mesh, 13×13×13 k-mesh for the density of states): 26 s on 16 vCPUs (AMD EPYC)."]}}